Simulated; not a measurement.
{"formula": "LaMn12C6", "space_group": "R-3m", "property": "relaxed structure and formation energy", "method": {"name": "r²SCAN", "program": "dft", "known_error": "On magnetic metals in our tests, it missed measured formation enthalpies by 0.08 eV per atom and volumes by 2% on average. Its competing phases and elements may have used any of our builds. Put on one zero, their energies agreed within 0.13 meV per atom in nine of ten, but about one magnetic run in fifty ended in another state."}, "notes": ["A learned potential took the relaxation's first steps, and DFT finished it. No distortion of lower symmetry was looked for, except any that an order of spins or orbitals brings, so the crystal may be unstable against one.", "The hull is built from a list of measured and predicted phases of these elements, in the same method. Most of those were relaxed by a learned potential and then loosely by DFT, which in a few left the potential's cell as it was.", "In our tests the cohesive energies of 22 transition metals missed by 0.4 eV per atom on average, and a compound carries its elements' errors in proportion.", "The states at the Fermi level are averaged over about 0.1 eV.", "A label such as Mn1 counts that element's sites, in the structure's order.", "Our list of phases has no other structure of this formula, so none was compared.", "r²SCAN can give a metal moments that are too large, or that the real one lacks, and can choose the wrong order.", "r²SCAN's large moments on Mn made several metals' volumes over 5% too large in our tests."], "values": {"formation_energy_eV_per_atom": 0.019, "energy_above_hull_meV_per_atom": 142, "cohesive_energy_eV_per_atom": 4.63, "band_gap_eV": 0.0, "states_at_fermi_level_per_eV_per_atom": 0.34, "unenhanced_sommerfeld_coefficient_mJ_per_K2_per_mol_of_atoms": 0.81, "density_g_per_cm3": 6.98, "volume_Å3_per_atom": 10.9, "magnetic_order": "ferrimagnetic", "kind_of_order_is_decided_in_this_method": true, "net_moment_μB_per_formula_unit": 4.99, "dimensions_of_bonding": 3, "is_polar": false, "nearest_neighbours_Å": {"Mn–C": 2.03, "La–C": 3.09}, "neighbours": {"La": "6 C at 3.09 Å and 18 Mn (6 at 3.16 and 12 at 3.33 Å)", "Mn1": "4 C (2 at 2.03 and 2 at 2.12 Å), 7 Mn (2 at 2.54, 1 at 2.55 and 4 at 2.61 Å) and 2 La at 3.33 Å", "Mn2": "3 C (2 at 2.20 and 1 at 2.27 Å), 9 Mn at 2.54 to 2.64 Å and 1 La at 3.16 Å [1 more C at 2.95 Å]", "C": "7 Mn at 2.03 to 2.27 Å and 1 La at 3.09 Å [CMn₇La square antiprism]"}, "lowest_mixture_of_other_formulas": [{"formula": "Mn2C", "space_group": "Pnnm", "share_of_atoms": 0.452, "formation_energy_eV_per_atom": -0.077, "structure_is_by_analogy": true}, {"formula": "Mn4C", "space_group": "Pm-3m", "share_of_atoms": 0.395, "formation_energy_eV_per_atom": -0.076, "structure_is_from": "our own calculations"}, {"formula": "La11Mn3C18", "space_group": "R-3", "share_of_atoms": 0.153, "formation_energy_eV_per_atom": -0.378, "structure_is_from": "the Materials Project"}], "energy_above_that_mixture_meV_per_atom": 142}, "structure": {"cell": {"a": 9.693, "c": 7.632}, "sites": [["La", "3a", 0, 0, 0], ["Mn", "18g", 0.3683, 0, 0.5], ["Mn", "18h", 0.0894, 0.9106, 0.3642], ["C", "18h", 0.1503, 0.8497, 0.6291]], "relaxed_in": "r²SCAN", "before_relaxation": {"source": "a calculated one from the Alexandria database", "space_group": "R-3m", "cell": {"a": 9.337, "c": 7.605}, "sites": [["La", "3a", 0, 0, 0], ["Mn", "18g", 0.3659, 0, 0.5], ["Mn", "18h", 0.0913, 0.9087, 0.3731], ["C", "18h", 0.1458, 0.8542, 0.6271]]}}, "notes_on_the_results": {"notes": ["Through its 6 C, La shares edges with 12 Mn, and corners with 18 Mn. Through its 4 C, Mn1 shares edges with 2 La and 5 Mn, and corners with 14 Mn (Mn–C–Mn 74 to 148°). Through its 3 C, Mn2 shares edges with 4 Mn, and corners with 3 La and 10 Mn (Mn–C–Mn 73 to 138°).", "The formation energy is relative to double hcp La, antiferromagnetic δ-Mn (lower in r²SCAN than its usual form) and graphite."]}, "run_times": {"relaxation_and_ground_state": ["The learned potential PET-OMat, first guess at the structure, which DFT may not use (19 atoms): 11 s on 4 vCPUs (AMD EPYC).", "r²SCAN single point, 3 runs (19 atoms): from 23 s (208 k-points, light settings) to 29 s (54 k-points, spin-polarised) on 4 vCPUs (Intel Xeon), summing to 77 s.", "r²SCAN single point, 70 runs (spin-polarised): from 6 s to 5.0 min (both of those: 19 atoms, 208 k-points, light settings) on 16 vCPUs, summing to 57 min.", "r²SCAN relaxation, 5 runs (spin-polarised): from 15 s (19 atoms, 6×6×6 k-mesh, 6 steps) to 2.1 min (19 atoms, 176 k-points, 10 steps) on 16 vCPUs, summing to 4.1 min.", "r²SCAN single point, with its SCF unconverged (19 atoms, 208 k-points, spin-polarised, light settings): 19 min on 16 vCPUs (Intel Xeon).", "r²SCAN single point, 2 runs (19 atoms, 208 k-points, spin-polarised, light settings): 8.1 to 12 min each on 32 vCPUs (Intel Xeon).", "r²SCAN single point (19 atoms, 208 k-points, spin-polarised, light settings): 6.9 min on 16 vCPUs (AMD EPYC).", "r²SCAN single point with band energies (19 atoms, 8×8×8 k-mesh, bands at 164 k-points, spin-polarised): 26 s on 16 vCPUs (AMD EPYC).", "Together these used 34 vCPU-hours."]}}